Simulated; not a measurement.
{"formula": "La2MgO2Se2", "space_group": "P-4m2", "property": "band gap under pressure", "method": {"name": "r²SCAN, from cells of slightly less and more volume with the shape and atoms relaxed, at 0 K", "program": "dft", "known_error": "In our tests of r²SCAN on nine mostly stiff crystals without moments, the gap's dE/d ln V was on average 1.0 eV from the measured one and its dE/dP 7 meV per GPa, though a soft crystal's error per GPa can be many times that."}, "notes": ["The remaining notes are on the crystal's structure and ground state.", "The gap in r²SCAN is typically 20 to 30% too narrow, by our tests."], "caution": "Some of these results are doubtful; see the notes after them.", "structure": {"cell": {"a": 4.05, "c": 9.329}, "sites": [["La", "2g", 0, 0.5, 0.3676], ["Mg", "1a", 0, 0, 0], ["O", "1c", 0.5, 0.5, 0.5], ["O", "1d", 0, 0, 0.5], ["Se", "2g", 0, 0.5, 0.825]], "relaxed_in": "r²SCAN", "starting_structure": "a calculated one, made by putting other elements into a structure from the Materials Project or the Crystallography Open Database and relaxing it with the learned potential PET-OMat"}, "values": {"gap_slope_with_pressure_meV_per_GPa": null, "gap_slope_with_log_volume_eV": null, "least_direct_gap_slope_with_log_volume_eV": -0.54, "hydrostatic_bulk_modulus_GPa": 67.4}, "ground_state": {"method": "r²SCAN", "program": "dft", "energy_above_hull_meV_per_atom": 53, "band_gap_eV": 3.18, "magnetic_order": "none"}, "notes_on_the_results": {"notes": ["With 2% less and more volume (steps of 0.02 in ln V), and the shape and atoms relaxed, the pressure changes by +1.40 and −1.29 GPa, which is a bulk modulus of 67.4 GPa. Each 1% of volume changes a by 0.26% and c by 0.47%.", "The r²SCAN gap changes by +1 meV when squeezed and by −12 meV when stretched. Those make no single slope, as the bottom of the conduction bands moves to another k-point when stretched. The squeezed side alone gives a dE/d ln V of −0.04 eV and the stretched side −0.60, and neither counts as a result.", "The least direct gap changes by +8 meV when squeezed and by −14 meV when stretched, so its dE/d ln V is −0.54 eV and its dE/dP is 7.9 meV per GPa. The two sides differ, so that slope is rough.", "A slope of under 1 eV in the volume is within the method's error, so even its sign is unsure."]}, "run_times": {"this_property": ["r²SCAN relaxation in a fixed cell, 5 runs (7 atoms, 256 k-points): from 15 s (1 step) to 36 s (4 steps) on 4 vCPUs (AMD EPYC), summing to 2.2 min.", "r²SCAN single point with band energies, 3 runs (7 atoms, 64 k-points): from 5 s (bands at 25 k-points) to 10 s (bands at 56 k-points) on 4 vCPUs (AMD EPYC), summing to 21 s.", "Together these used 10 vCPU-minutes."]}}